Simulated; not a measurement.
{"formula": "V6Cr5Ir", "space_group": "Immm", "property": "magnetic moments under pressure", "method": {"name": "r²SCAN, from cells of slightly less and more volume with the shape and atoms relaxed, at 0 K", "program": "dft", "known_error": "In our tests of r²SCAN on three strongly magnetic metals, the net moment's fall with pressure was within 12% of the measured one in two of them, but three times too small in YFe₂, and in 29 crystals whose d ln m/d ln V was 1 or more, another meta-GGA found no magnetic order in half, and typically differed by a factor of two in the rest."}, "notes": ["r²SCAN can give V, Cr or Mn moments that are too large, or that the real metal lacks, and may then make it far too soft. In one test, on ten metals in which a third or more of the atoms were of those elements and had at least 1 μB, three bulk moduli were 24 to 43% below the measured ones, and the rest within 18%.", "The values leave out spin–orbit coupling.", "The remaining notes are on the crystal's structure and ground state.", "r²SCAN puts the magnetic metals Cr, Fe and Co too low in energy beside many of their compounds, so one that has been made can seem unstable, most of all where that element is among its competing phases.", "r²SCAN can give a metal moments that are too large, or that the real one lacks, and can choose the wrong order."], "values": {"log_moment_slope_with_log_volume": 4.54, "hydrostatic_bulk_modulus_GPa": 153}, "structure": {"cell": {"a": 4.184, "b": 5.913, "c": 12.477}, "sites": [["V", "4g", 0, 0.2429, 0], ["V", "8l", 0, 0.2532, 0.3309], ["Cr", "2b", 0, 0.5, 0.5], ["Cr", "4i", 0, 0, 0.1667], ["Cr", "4j", 0.5, 0, 0.3339], ["Ir", "2c", 0.5, 0.5, 0]], "relaxed_in": "r²SCAN", "starting_structure": "a calculated one from the Alexandria database"}, "ground_state": {"method": "r²SCAN", "program": "dft", "energy_above_hull_meV_per_atom": 34, "magnetic_order": "ferrimagnetic"}, "notes_on_the_results": {"notes": ["With 2% less and more volume (steps of 0.02 in ln V), and the shape and atoms relaxed, in the same magnetic order, the pressure changes by +3.20 and −2.92 GPa, which is a bulk modulus of 153 GPa. Each 1% of volume changes a by 0.33%, b by 0.33% and c by 0.34%.", "The integral of the spin density's size, which is 1.33 μB per atom, changes by −9.43% when squeezed and by +8.73% when stretched, so d ln m/d ln V is 4.54. The net moment changes by +0.010 and +0.002 μB per formula unit."]}, "run_times": {"this_property": ["r²SCAN relaxation in a fixed cell, 8 runs (12 atoms, 560 k-points, spin-polarised): from 14 s (1 step) to 78 s (3 steps) on 16 vCPUs, summing to 5.8 min."]}}